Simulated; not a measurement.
{"material": "amorphous Y₀.₇Ti₀.₃O₁.₆₅ on GaN", "family": "amorphous insulators on GaN and silicon carbide", "design": {"channel": "GaN", "host": "Y", "guest": "Ti", "share": 0.3, "nitrogen": 0}, "what": "band alignment of amorphous Y₀.₇Ti₀.₃O₁.₆₅ on GaN(0001)", "method": "The line-up is the mean of 10 stacks in r²SCAN, and the insulator's edges are the median of 6 vibrating cells in dielectric-dependent PBE0. All were quenched with the learned potential PET-MAD. The channel's edges are HSE06's, with spin–orbit coupling. The code is our DFT code, but for the channel's lattice and spin–orbit shift and the permittivity, which are VASP's. The interfaces are abrupt, with no interlayer. A stack has a gap if r²SCAN gives it over 0.3 eV at its one k-point. The others are averaged in, and the barriers are unsound if they are the majority. The optical permittivity is from r²SCAN in VASP.", "check_against_measurements": {"summary": "Barriers for holes were compared with 18 photoemission values from three groups, mostly of simple oxides on GaN. A change of insulator within one group's values was 0.63 eV off, against 1.03 eV for predicting no change, but among the metal oxides alone it was hardly better than predicting no change. Barriers for electrons failed the same check (1.6 eV off, no better than no change), and oxynitrides, the interface's own dipole and the other properties are unchecked.", "properties": {"barrier for holes": {"bar": "missed, with an error in a change of 0.63 eV, where 0.5 was allowed and predicting no change gives 1.03", "least_change_taken_as_resolved": "0.65 eV"}}, "failed": {"barrier for electrons": "an error in a change of 1.63 eV, against a bar of 0.50 and 1.60 for predicting no change"}}, "known_limit": "Against 12 measured cases on GaN and SiC, ten of this method's conduction edges were within about 0.8 eV, as often high as low. MgO's was about 3 eV too low, and that of an oxide of Al and Ti 1.5 eV too high. So a change in the barrier for electrons between insulators was no better than predicting none.", "caveats": ["By our own rule, a cell is partly crystallised if its cations' strongest Bragg peak is over half a perfect crystal's. Glassy ones have 0.15 to 0.4 of it, and some lie between.", "The hybrid's gaps of these glasses can miss those of real films by about 2 eV either way. Silica's is 9.9 eV against a measured 8.9 (Afanas'ev and Stesmans, 2000), and MgO's barriers on GaN are 2.3 eV for holes and 0.1 for electrons, against a measured 1.2 and 2.8 (Supardan and colleagues, 2019)."], "percent_of_stacks_with_a_gap": 100.0, "channel_gap_ev": 3.154, "values": {"electron_barrier_ev": 1.311, "hole_barrier_ev": 1.059, "insulator_gap_ev": 5.524, "density_g_cm3": 4.665, "optical_permittivity": 4.083}, "standard_errors_of_sampling": {"electron_barrier_ev": 0.113, "hole_barrier_ev": 0.099, "insulator_gap_ev": 0.076, "density_g_cm3": 0.045, "optical_permittivity": 0.031}, "partly_crystallised_but_counted_with_the_rest": {"stacks": "0 of 10", "cells_of_the_glass": "0 of 6"}, "definitions": "The barrier for holes is the channel's valence edge less the insulator's, and that for electrons is the insulator's conduction edge less the channel's. By our own rule, the glass's valence edge passes over one filled level for every 20 anions, which in oxides usually puts it 0.2 to 0.7 eV under the highest, and with nitrogen can put it further. Its conduction edge passes over up to as many empty levels that are spread over fewer than ten atoms.", "run_times": ["r²SCAN and HSE06 on the channel's crystal in our DFT code (4 atoms): 11 s on 16 vCPUs (Intel Xeon).", "melt, quench and vibrations of the glass with PET-MAD, 6 runs (98 atoms): 1,587 to 1,662 s each on 4 vCPUs (AMD EPYC).", "r²SCAN relaxation of the glass in our DFT code, 6 runs (98 atoms): 84 to 285 s each on 16 vCPUs (AMD EPYC).", "levels of the glass in our DFT code, once with HSE06 and twice with dielectric-dependent PBE0, 6 runs (98 atoms): 215 to 351 s each on 16 vCPUs (AMD EPYC).", "melt and quench of the insulator on the channel with PET-MAD, 10 runs (283 atoms): 830 to 1,742 s each on 16 vCPUs (AMD EPYC, Intel Xeon).", "r²SCAN relaxation of the stack in our DFT code, 10 runs (373 atoms): 442 to 1,007 s each on 16 vCPUs (AMD EPYC, Intel Xeon)."]}